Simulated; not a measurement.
{"material": "amorphous Hf₀.₆Si₀.₄O₁.₂₂N₀.₅₂ on monolayer WSe₂", "family": "amorphous insulators on monolayer channels", "design": {"channel": "WSe2", "host": "Hf", "guest": "Si", "share": 0.4, "nitrogen": 0.3}, "what": "one periodic stack of amorphous Hf₀.₆Si₀.₄O₁.₂₂N₀.₅₂ and monolayer WSe₂, with two interfaces", "formula": "Hf29W12H8N26O61Se24Si19", "method": "A stack is periodic, with one perfect trigonal prismatic sheet of 12 formula units between the two faces of a film of the insulator. The film was melted and quenched alone by the learned potential PET-MAD, with every mass set to 25 u, and four hydrogens on each face, which extra anions balance (two H₂O in an oxide). Restraints kept it within 21 Å, the anions apart, and each hydrogen on an anion near its face. That potential, with D3's dispersion, laid the sheet on the film and set the stack's height. Then r²SCAN+rVV10 relaxed its atoms for up to about eight steps at Γ, and r²SCAN at one other k-point lined up the sheet and the film's middle by the potentials at their atoms. The insulator's edges are medians over 6 cells of the glass alone, which PET-MAD quenched and r²SCAN relaxed. They are from PBE0 with 1/ε∞ of exact exchange, in one snapshot of PET-MAD's zero-point and 300 K vibrations. The sheet is cut from the 2H crystal, as r²SCAN+rVV10 relaxes that. Its edges are the free sheet's in HSE06, each moved as spin–orbit coupling moves r²SCAN's. The code is our DFT code, but for the crystal, the spin–orbit shifts and the glass's ε∞, which are VASP's.", "check_against_measurements": {"summary": "This method failed its check, against 20 barriers for holes by photoemission on MoS₂ and WS₂ of one or more layers. A change of insulator was 1.31 eV off (root mean square), where 0.5 was allowed and predicting no change gives 1.28. The values were 1.0 eV off, and the worst, one each of TiO₂ and ZnO, 2.5 eV. Three changes of channel on silica were 0.95 eV off, against 0.57. Six conduction edges by internal photoemission were from 0.4 eV too low to 1.4 eV too high. These figures are from before hydrogen was tethered to the anions in the melt. The channel's gap, which the barrier for electrons subtracts, is unchecked, as are the density, the permittivity and the bonds.", "properties": {}}, "caveats": ["The barriers rest on the dipoles of the film's faces, which the potential and the assumed amount of hydrogen set, and the standard errors leave that out. The potential feels no long-range field, and nothing keeps a film unpolarised. So a stack's barriers are for the film's middle, between faces whose own can differ by 2 eV. An insulator that is grown on a sheet may meet it quite differently, and its screening of the sheet's gap isn't included.", "A stack has a gap if r²SCAN gives it over 0.3 eV at its one k-point. The others are averaged in, and the mean is unsound if they are the majority.", "By our own rule, a cell is partly crystallised if its cations' strongest Bragg peak is over half a perfect crystal's. Glassy ones have 0.15 to 0.4 of it, and some lie between.", "The hybrid's gaps of these glasses can miss those of real films by about 2 eV either way. Silica's is 9.9 eV against a measured 8.9 (Afanas'ev and Stesmans, 2000).", "The quick quench leaves defects in some films, such as molecules of water, or silicon with under four anions."], "this_stack": {"electron_barrier_ev": 1.044, "hole_barrier_ev": 2.345, "r2scan_gap_at_one_k_point_ev": 2.301}, "mean_of_all_stacks": {"electron_barrier_ev": 1.407, "hole_barrier_ev": 1.985, "percent_with_a_gap": 100.0}, "partly_crystallised": false, "strongest_bragg_peak_of_the_cations": 0.277, "closest_pair_across_without_hydrogen": {"atoms": "Se–O", "angstrom": 3.17}, "hydrogens_on_no_anion": 0, "quench_ps": 14.1, "structure_from_learned_potential": {"lattice_angstrom": [[11.424, 0.0, 0.0], [-5.712, 9.894, 0.0], [0.0, 0.0, 27.068]], "sites_fractional": [["W", 0.1501, 0.6664, 0.0646], ["Se", 0.8172, 0.334, 0.0045], ["Se", 0.8156, 0.3324, 0.1248], ["W", 0.3163, 0.9991, 0.0641], ["Se", 0.9837, 0.6662, 0.0029], ["Se", 0.9834, 0.6666, 0.126], ["W", 0.1496, 0.1664, 0.0642], ["Se", 0.816, 0.8325, 0.0028], ["Se", 0.8163, 0.8327, 0.1259], ["W", 0.3169, 0.4992, 0.0647], ["Se", 0.9826, 0.1662, 0.0029], ["Se", 0.9827, 0.1659, 0.1259], ["W", 0.4832, 0.8326, 0.0645], ["Se", 0.1504, 0.4994, 0.0032], ["Se", 0.1501, 0.4995, 0.1261], ["W", 0.4828, 0.333, 0.0645], ["Se", 0.1495, 0.9992, 0.0028], ["Se", 0.1484, 0.999, 0.1251], ["W", 0.6496, 0.6658, 0.0645], ["Se", 0.3165, 0.3328, 0.003], ["Se", 0.3161, 0.3321, 0.1261], ["W", 0.8159, 0.999, 0.0644], ["Se", 0.4831, 0.6657, 0.003], ["Se", 0.4833, 0.6661, 0.1262], ["W", 0.6485, 0.1649, 0.0642], ["Se", 0.3167, 0.8323, 0.0029], ["Se", 0.3167, 0.8335, 0.1259], ["W", 0.8165, 0.5013, 0.0646], ["Se", 0.4829, 0.1662, 0.0027], ["Se", 0.4828, 0.1661, 0.1254], ["W", 0.9823, 0.832, 0.0642], ["Se", 0.6497, 0.4995, 0.0029], ["Se", 0.6492, 0.4992, 0.1262], ["W", 0.9844, 0.3329, 0.0647], ["Se", 0.6496, 0.9991, 0.0027], ["Se", 0.6495, 0.9996, 0.126], ["Hf", 0.4607, 0.943, 0.349], ["O", 0.4533, 0.1763, 0.5758], ["Hf", 0.5582, 0.172, 0.4422], ["O", 0.3306, 0.1834, 0.6659], ["O", 0.1401, 0.2899, 0.4968], ["Hf", 0.2028, 0.8799, 0.7241], ["Hf", 0.4954, 0.8278, 0.5796], ["Si", 0.6977, 0.7699, 0.6448], ["O", 0.4381, 0.2527, 0.4214], ["N", 0.549, 0.3668, 0.3287], ["O", 0.8199, 0.29, 0.8931], ["Si", 0.0066, 0.7464, 0.5058], ["O", 0.7931, 0.6573, 0.3587], ["O", 0.3198, 0.6833, 0.4892], ["N", 0.9068, 0.5085, 0.7477], ["O", 0.6348, 0.0993, 0.3882], ["N", 0.0529, 0.7424, 0.5653], ["O", 0.2621, 0.0695, 0.7509], ["O", 0.4696, 0.5596, 0.3093], ["O", 0.5565, 0.8593, 0.7511], ["Hf", 0.8069, 0.3975, 0.6808], ["Si", 0.029, 0.4546, 0.5956], ["Si", 0.4935, 0.5463, 0.5865], ["Hf", 0.5054, 0.436, 0.4726], ["O", 0.8773, 0.7733, 0.5221], ["Hf", 0.6669, 0.7547, 0.7718], ["O", 0.7702, 0.9346, 0.818], ["O", 0.8594, 0.5666, 0.6517], ["O", 0.212, 0.5234, 0.3593], ["N", 0.0067, 0.466, 0.5357], ["O", 0.7926, 0.2736, 0.3126], ["O", 0.5508, 0.0344, 0.4948], ["O", 0.8214, 0.9047, 0.7339], ["Hf", 0.3574, 0.2688, 0.5988], ["Si", 0.4068, 0.2415, 0.3617], ["Hf", 0.3639, 0.6954, 0.7537], ["O", 0.6112, 0.335, 0.4873], ["N", 0.9151, 0.1381, 0.5614], ["O", 0.5517, 0.0233, 0.6138], ["Hf", 0.5869, 0.9767, 0.6876], ["O", 0.0186, 0.8855, 0.2865], ["N", 0.0244, 0.448, 0.8238], ["O", 0.6703, 0.277, 0.2297], ["O", 0.2663, 0.4521, 0.8338], ["O", 0.3578, 0.6964, 0.6836], ["O", 0.119, 0.8855, 0.3721], ["Si", 0.8114, 0.3532, 0.2594], ["Si", 0.8614, 0.3336, 0.8363], ["O", 0.6376, 0.6317, 0.4625], ["Si", 0.1795, 0.7617, 0.6024], ["O", 0.764, 0.4153, 0.8268], ["N", 0.0037, 0.0878, 0.688], ["O", 0.6138, 0.2477, 0.6536], ["Hf", 0.1831, 0.1995, 0.7273], ["O", 0.6557, 0.6625, 0.5957], ["O", 0.9267, 0.6063, 0.4749], ["Hf", 0.0087, 0.2154, 0.6325], ["N", 0.6184, 0.8563, 0.64], ["O", 0.7604, 0.5057, 0.5602], ["Hf", 0.515, 0.4887, 0.7164], ["N", 0.5551, 0.0282, 0.2799], ["Hf", 0.454, 0.848, 0.4569], ["N", 0.3177, 0.0372, 0.234], ["N", 0.3824, 0.0985, 0.333], ["O", 0.9551, 0.4748, 0.3712], ["N", 0.9206, 0.9145, 0.4273], ["O", 0.7117, 0.2319, 0.5607], ["O", 0.146, 0.4032, 0.5893], ["Si", 0.863, 0.0181, 0.4035], ["N", 0.8653, 0.8362, 0.6398], ["Hf", 0.2842, 0.527, 0.6441], ["O", 0.9373, 0.3575, 0.2295], ["O", 0.7631, 0.1256, 0.7078], ["Si", 0.7636, 0.4993, 0.771], ["Si", 0.1975, 0.8533, 0.4168], ["Si", 0.1304, 0.3906, 0.8006], ["N", 0.4698, 0.5959, 0.7686], ["O", 0.7419, 0.6242, 0.7866], ["O", 0.8004, 0.198, 0.8048], ["Hf", 0.7575, 0.8141, 0.4827], ["Hf", 0.7563, 0.4773, 0.3436], ["Hf", 0.863, 0.6781, 0.5963], ["O", 0.3789, 0.3198, 0.7489], ["N", 0.3635, 0.4651, 0.4336], ["O", 0.3225, 0.8261, 0.5752], ["Hf", 0.751, 0.1049, 0.5167], ["O", 0.1604, 0.6967, 0.4105], ["Hf", 0.1879, 0.3049, 0.4084], ["N", 0.1908, 0.727, 0.7696], ["Hf", 0.4527, 0.1919, 0.7174], ["O", 0.7954, 0.249, 0.4665], ["O", 0.0985, 0.4446, 0.4396], ["Si", 0.075, 0.9921, 0.4566], ["O", 0.6549, 0.682, 0.6971], ["O", 0.0231, 0.8649, 0.7215], ["Si", 0.0639, 0.5625, 0.7724], ["N", 0.3692, 0.9508, 0.4214], ["O", 0.165, 0.4978, 0.7513], ["N", 0.4381, 0.4607, 0.6429], ["N", 0.6371, 0.3921, 0.7321], ["O", 0.821, 0.9511, 0.3495], ["O", 0.9577, 0.1842, 0.3966], ["N", 0.4473, 0.4235, 0.5441], ["N", 0.2995, 0.3039, 0.3454], ["Si", 0.5822, 0.1738, 0.5982], ["Si", 0.4299, 0.4036, 0.3009], ["Hf", 0.9237, 0.8454, 0.3491], ["N", 0.9306, 0.3471, 0.6408], ["O", 0.185, 0.339, 0.6778], ["Hf", 0.4867, 0.1943, 0.2627], ["Si", 0.9367, 0.9183, 0.6922], ["Hf", 0.8673, 0.0966, 0.762], ["N", 0.121, 0.8736, 0.4685], ["O", 0.7099, 0.3483, 0.4015], ["O", 0.7608, 0.9939, 0.4505], ["O", 0.2896, 0.8249, 0.3139], ["Hf", 0.8153, 0.4277, 0.5084], ["O", 0.1584, 0.1855, 0.5854], ["O", 0.14, 0.6031, 0.6215], ["Hf", 0.407, 0.5963, 0.3734], ["Hf", 0.8257, 0.2651, 0.3842], ["N", 0.0676, 0.2306, 0.7802], ["Hf", 0.2139, 0.9401, 0.2966], ["O", 0.432, 0.0041, 0.7147], ["N", 0.3992, 0.6225, 0.582], ["O", 0.6297, 0.868, 0.5227], ["O", 0.837, 0.4999, 0.2772], ["N", 0.4865, 0.794, 0.3893], ["O", 0.4167, 0.332, 0.2485], ["Si", 0.1057, 0.5437, 0.3939], ["O", 0.0441, 0.0316, 0.5103], ["Si", 0.0621, 0.1657, 0.5361], ["Hf", 0.1874, 0.4899, 0.508], ["O", 0.191, 0.8387, 0.6536], ["O", 0.1715, 0.1286, 0.4268], ["H", 0.2749, 0.0313, 0.2006], ["H", 0.0125, 0.4452, 0.2221], ["H", 0.6573, 0.0744, 0.2778], ["H", 0.5163, 0.963, 0.251], ["H", 0.739, 0.9609, 0.8467], ["H", 0.7089, 0.4073, 0.8552], ["H", 0.3504, 0.4834, 0.8146], ["H", 0.8705, 0.3462, 0.9207]]}, "structure_after_r2scan": {"lattice_angstrom": [[11.424, 0.0, 0.0], [-5.712, 9.894, 0.0], [0.0, 0.0, 27.068]], "sites_fractional": [["W", 0.1586, 0.7331, 0.0642], ["Se", 0.8256, 0.4014, 0.0034], ["Se", 0.826, 0.4016, 0.1257], ["W", 0.3254, 0.0667, 0.0644], ["Se", 0.9924, 0.7341, 0.0025], ["Se", 0.9926, 0.734, 0.1263], ["W", 0.1591, 0.2342, 0.0642], ["Se", 0.8252, 0.9004, 0.0028], ["Se", 0.8254, 0.9005, 0.126], ["W", 0.3255, 0.5669, 0.0644], ["Se", 0.9924, 0.2335, 0.0025], ["Se", 0.9926, 0.2337, 0.126], ["W", 0.4925, 0.9004, 0.0643], ["Se", 0.159, 0.5667, 0.0026], ["Se", 0.1585, 0.5665, 0.1262], ["W", 0.4922, 0.4005, 0.0646], ["Se", 0.159, 0.067, 0.0026], ["Se", 0.1583, 0.0673, 0.1257], ["W", 0.6585, 0.7335, 0.0645], ["Se", 0.326, 0.4006, 0.0026], ["Se", 0.3255, 0.4004, 0.1263], ["W", 0.8256, 0.0675, 0.0644], ["Se", 0.4922, 0.7337, 0.0027], ["Se", 0.492, 0.7336, 0.1262], ["W", 0.6585, 0.2337, 0.0646], ["Se", 0.3256, 0.9002, 0.0026], ["Se", 0.3255, 0.8993, 0.1258], ["W", 0.8257, 0.5685, 0.0644], ["Se", 0.4921, 0.2337, 0.0029], ["Se", 0.4917, 0.2334, 0.1263], ["W", 0.9921, 0.9001, 0.0643], ["Se", 0.6585, 0.5671, 0.0027], ["Se", 0.6589, 0.5672, 0.1264], ["W", 0.9926, 0.4002, 0.0644], ["Se", 0.6588, 0.0673, 0.0028], ["Se", 0.6589, 0.0674, 0.1264], ["Hf", 0.4575, 0.9249, 0.3473], ["O", 0.4514, 0.1575, 0.5756], ["Hf", 0.5532, 0.1546, 0.4416], ["O", 0.3271, 0.1618, 0.6659], ["O", 0.1385, 0.271, 0.4966], ["Hf", 0.2014, 0.8626, 0.7244], ["Hf", 0.4941, 0.8087, 0.5791], ["Si", 0.6975, 0.7533, 0.6446], ["O", 0.4347, 0.2374, 0.4213], ["N", 0.5438, 0.3516, 0.329], ["O", 0.8215, 0.274, 0.8946], ["Si", 0.0061, 0.73, 0.5057], ["O", 0.7908, 0.6393, 0.3594], ["O", 0.3214, 0.6705, 0.4906], ["N", 0.9073, 0.4911, 0.747], ["O", 0.6307, 0.0835, 0.3871], ["N", 0.0515, 0.7242, 0.5653], ["O", 0.2631, 0.0528, 0.7518], ["O", 0.4683, 0.5476, 0.309], ["O", 0.557, 0.8432, 0.7495], ["Hf", 0.8063, 0.3742, 0.6807], ["Si", 0.0285, 0.4366, 0.5943], ["Si", 0.4936, 0.5264, 0.5875], ["Hf", 0.503, 0.4192, 0.4732], ["O", 0.8761, 0.7558, 0.522], ["Hf", 0.6661, 0.739, 0.7718], ["O", 0.7658, 0.9166, 0.818], ["O", 0.8527, 0.5405, 0.6504], ["O", 0.2113, 0.5028, 0.3605], ["N", 0.0059, 0.447, 0.5344], ["O", 0.7807, 0.2679, 0.3125], ["O", 0.5501, 0.0191, 0.4943], ["O", 0.8205, 0.8889, 0.7341], ["Hf", 0.3546, 0.248, 0.5992], ["Si", 0.4009, 0.2257, 0.3618], ["Hf", 0.364, 0.6806, 0.7537], ["O", 0.6082, 0.3164, 0.4872], ["N", 0.9133, 0.1206, 0.5611], ["O", 0.5527, 0.0059, 0.6127], ["Hf", 0.5876, 0.9626, 0.6867], ["O", 0.0146, 0.8703, 0.2867], ["N", 0.0236, 0.4315, 0.8237], ["O", 0.6613, 0.2668, 0.2278], ["O", 0.2653, 0.4357, 0.8341], ["O", 0.354, 0.6759, 0.6838], ["O", 0.1151, 0.8661, 0.3718], ["Si", 0.8014, 0.3432, 0.2576], ["Si", 0.8618, 0.3171, 0.8377], ["O", 0.6351, 0.6153, 0.4629], ["Si", 0.1775, 0.7428, 0.6027], ["O", 0.7657, 0.4003, 0.8271], ["N", 0.0031, 0.07, 0.6883], ["O", 0.6127, 0.2279, 0.6532], ["Hf", 0.1816, 0.18, 0.7273], ["O", 0.6556, 0.6447, 0.5958], ["O", 0.927, 0.5906, 0.4741], ["Hf", 0.0083, 0.1967, 0.6322], ["N", 0.6177, 0.8396, 0.64], ["O", 0.7589, 0.4888, 0.5585], ["Hf", 0.5194, 0.4723, 0.7177], ["N", 0.5508, 0.0155, 0.278], ["Hf", 0.4528, 0.8326, 0.4563], ["N", 0.3097, 0.0229, 0.2329], ["N", 0.3752, 0.0828, 0.3322], ["O", 0.9558, 0.456, 0.3707], ["N", 0.9177, 0.8981, 0.4273], ["O", 0.7117, 0.2162, 0.5603], ["O", 0.146, 0.3861, 0.5888], ["Si", 0.8592, 0.0006, 0.4032], ["N", 0.8649, 0.8171, 0.6403], ["Hf", 0.2824, 0.5072, 0.6443], ["O", 0.9238, 0.3418, 0.2274], ["O", 0.7637, 0.1118, 0.7078], ["Si", 0.7636, 0.4798, 0.7702], ["Si", 0.1956, 0.8365, 0.4164], ["Si", 0.1293, 0.3737, 0.8009], ["N", 0.4691, 0.5804, 0.7686], ["O", 0.7355, 0.6021, 0.7844], ["O", 0.8005, 0.1818, 0.8059], ["Hf", 0.7559, 0.7971, 0.4832], ["Hf", 0.7504, 0.4584, 0.3428], ["Hf", 0.861, 0.658, 0.5962], ["O", 0.3777, 0.3033, 0.7471], ["N", 0.3569, 0.45, 0.4378], ["O", 0.3223, 0.8094, 0.5769], ["Hf", 0.75, 0.0896, 0.5157], ["O", 0.1611, 0.68, 0.4102], ["Hf", 0.183, 0.2899, 0.4099], ["N", 0.1899, 0.7102, 0.7696], ["Hf", 0.4499, 0.1722, 0.7176], ["O", 0.7957, 0.2323, 0.4655], ["O", 0.098, 0.4291, 0.4406], ["Si", 0.0729, 0.9752, 0.4559], ["O", 0.6533, 0.666, 0.6969], ["O", 0.0226, 0.8493, 0.723], ["Si", 0.0637, 0.5454, 0.7723], ["N", 0.3678, 0.935, 0.4206], ["O", 0.1645, 0.4806, 0.7513], ["N", 0.4399, 0.4404, 0.6438], ["N", 0.6359, 0.3693, 0.7328], ["O", 0.8167, 0.9323, 0.3494], ["O", 0.9528, 0.1667, 0.3962], ["N", 0.4459, 0.4038, 0.545], ["N", 0.2994, 0.2959, 0.3473], ["Si", 0.5814, 0.156, 0.5974], ["Si", 0.4261, 0.3907, 0.3015], ["Hf", 0.9199, 0.8271, 0.349], ["N", 0.9323, 0.33, 0.6402], ["O", 0.1846, 0.3185, 0.6769], ["Hf", 0.4788, 0.1807, 0.2618], ["Si", 0.9355, 0.9005, 0.6927], ["Hf", 0.866, 0.0801, 0.7626], ["N", 0.1196, 0.8573, 0.4682], ["O", 0.7092, 0.3344, 0.4024], ["O", 0.7548, 0.9747, 0.4497], ["O", 0.2882, 0.8095, 0.3123], ["Hf", 0.8149, 0.4116, 0.5068], ["O", 0.1557, 0.167, 0.5852], ["O", 0.1395, 0.5845, 0.6208], ["Hf", 0.4069, 0.5776, 0.3744], ["Hf", 0.8209, 0.2486, 0.3832], ["N", 0.0656, 0.2139, 0.7801], ["Hf", 0.2085, 0.922, 0.2954], ["O", 0.4283, 0.9834, 0.7136], ["N", 0.3998, 0.6032, 0.5829], ["O", 0.6308, 0.8512, 0.5234], ["O", 0.8306, 0.4909, 0.2758], ["N", 0.4813, 0.7756, 0.3889], ["O", 0.4076, 0.3163, 0.2493], ["Si", 0.105, 0.5263, 0.3943], ["O", 0.0423, 0.0132, 0.5101], ["Si", 0.0596, 0.1468, 0.5358], ["Hf", 0.1915, 0.4736, 0.5078], ["O", 0.1837, 0.8166, 0.6542], ["O", 0.1676, 0.1118, 0.4257], ["H", 0.2592, 0.0345, 0.2041], ["H", 0.0122, 0.388, 0.2424], ["H", 0.6524, 0.0621, 0.2737], ["H", 0.5094, 0.9513, 0.2489], ["H", 0.7346, 0.9414, 0.847], ["H", 0.7045, 0.3891, 0.8538], ["H", 0.3503, 0.4685, 0.8153], ["H", 0.859, 0.3381, 0.9214]]}, "definitions": "The barrier for holes is the channel's valence edge less the insulator's, and that for electrons is the insulator's conduction edge less the channel's. By our own rule, the glass's valence edge passes over one filled level for every 20 anions, which in oxides usually puts it 0.2 to 0.7 eV under the highest, and with nitrogen can put it further. Its conduction edge passes over up to as many empty levels that are spread over fewer than ten atoms.", "run_times": ["r²SCAN and HSE06 on the channel in our DFT code, 2 runs (3 to 12 atoms): 24 to 45 s each on 16 vCPUs (AMD EPYC, Intel Xeon).", "melt, quench and vibrations of the glass with PET-MAD, 6 runs (110 atoms): 1,594 to 2,235 s each on 4 vCPUs (AMD EPYC).", "r²SCAN relaxation of the glass in our DFT code, 6 runs (110 atoms): 132 to 493 s each on 16 vCPUs (AMD EPYC, Intel Xeon).", "levels of the glass in our DFT code, once with HSE06 and twice with dielectric-dependent PBE0, 6 runs (110 atoms): 408 to 631 s each on 16 vCPUs (AMD EPYC, Intel Xeon).", "melt and quench of the film with PET-MAD, 16 runs (143 atoms): 850 to 3,036 s each on 4 vCPUs (AMD EPYC, Intel Xeon).", "relaxation of the sheet on the film with PET-MAD and D3, 16 runs (179 atoms): 401 to 699 s each on 4 vCPUs (AMD EPYC).", "r²SCAN+rVV10 relaxation of the stack in our DFT code, 16 runs (179 atoms): 106 to 358 s each on 16 vCPUs (AMD EPYC, Intel Xeon)."]}